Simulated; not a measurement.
{"formula": "Fr2AuSbCl6", "space_group": "Fm-3m", "property": "electric field gradients and quadrupole couplings", "method": {"name": "r²SCAN+rVV10", "program": "dft", "known_error": "In our tests on 74 crystals, 83 quadrupole couplings of various elements lay typically 10% from the measured ones, and within 25% four times in five, though small ones can be far off."}, "notes": ["The gradients are for atoms at rest. Vzz is the tensor's principal value of largest size. A coupling is the size of eQVzz/h, for the isotope's tabulated quadrupole moment Q (Stone, IAEA, INDC(NDS)-0833, 2021).", "Spin–orbit coupling is left out, which can move the gradients at and beside Au and Sb. In our tests it moved some heavy elements' by next to nothing, and Bi's in Bi₂Se₃ by over half.", "The remaining notes are on the crystal's structure and ground state.", "Nearly all the compounds of Fr from which the hull is built are copies of like elements' compounds, so a missing competing phase is likelier than usual."], "caution": "The crystal's structure or ground state is in some doubt; see the notes after the results.", "values": {"sites": {"Fr": {"Vzz_1e21_V_per_m2": 0.0}, "Au": {"Vzz_1e21_V_per_m2": 0.0}, "Sb": {"Vzz_1e21_V_per_m2": 0.0}, "Cl": {"Vzz_1e21_V_per_m2": 15.8, "asymmetry": 0.0, "Vzz_axis": "along ⟨100⟩ (along its bonds to Au and Sb)", "isotope": "35Cl", "quadrupole_coupling_size_MHz": 31.2, "highest_NQR_line_MHz": 15.6}}}, "structure": {"cell": {"a": 10.647}, "sites": [["Fr", "8c", 0.25, 0.25, 0.25], ["Au", "4a", 0, 0, 0], ["Sb", "4b", 0.5, 0.5, 0.5], ["Cl", "24e", 0.251, 0, 0]], "relaxed_in": "r²SCAN+rVV10", "starting_structure": "a guess, made by putting other elements into a known structure and scaling its cell"}, "ground_state": {"method": "r²SCAN+rVV10", "program": "dft", "energy_above_hull_meV_per_atom": 86, "magnetic_order": "none"}, "notes_on_the_results": {"notes": ["Among the atoms of Cl, Vzz lies along 3 different directions.", "By Löwdin's projections, Cl's p orbital along the axis of Vzz holds 1.66 electrons, and the two across it 1.94 each on average. These counts move charge from anions to cations, so they compare only between sites with like neighbours, and to about 0.03 electron. In our tests such counts followed large changes of a gradient, but not always those of about 10%.", "The remaining notes are on the crystal's structure and ground state.", "In r²SCAN+rVV10, a gap as narrow as this crystal's is often half the real one, or less."]}, "run_times": {"this_property": ["r²SCAN+rVV10 single point with electric field gradients (10 atoms, 5×5×5 k-mesh): 33 s on 4 vCPUs (Intel Xeon).", "r²SCAN+rVV10 single point (10 atoms, 5×5×5 k-mesh): 28 s on 4 vCPUs (Intel Xeon).", "Together these used 4.1 vCPU-minutes."]}}